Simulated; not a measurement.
{"formula": "InGeSe", "space_group": "R-3m", "property": "relaxed structure and formation energy", "method": {"name": "r²SCAN+rVV10", "program": "dft", "known_error": "On layered crystals in our tests, it missed measured formation enthalpies by 0.08 eV per atom and volumes by 1.9% on average. Its competing phases and elements may have used one too. Put on one zero, their energies agreed within 0.13 meV per atom in nine of ten, but about one magnetic run in fifty ended in another state."}, "notes": ["A learned potential took the relaxation's first steps, and DFT finished it. No distortion of lower symmetry was looked for, except any that an order of spins or orbitals brings, so the crystal may be unstable against one.", "The hull is built from a list of measured and predicted phases of these elements, in the same method. Most of those were relaxed by a learned potential and then loosely by DFT, which in a few left the potential's cell as it was.", "The formation energy is relative to fcc In, diamond Ge and trigonal Se.", "Our list of phases has no other structure of this formula, so none was compared."], "caution": "Some of these results are doubtful; see the notes after them.", "values": {"formation_energy_eV_per_atom": -0.43, "energy_above_hull_meV_per_atom": 6, "cohesive_energy_eV_per_atom": 3.57, "band_gap_eV": 0.4, "gap_is_direct": true, "least_direct_gap_eV": 0.4, "density_g_per_cm3": 5.41, "volume_Å3_per_atom": 27.27, "magnetic_order": "none", "dimensions_of_bonding": 2, "is_polar": false, "nearest_neighbours_Å": {"Ge–Ge": 2.46, "In–Ge": 2.62, "In–Se": 2.64}, "neighbours": {"In": "1 Ge at 2.62 Å and 3 Se at 2.64 Å [InGeSe₃ tetrahedron, angles 99 to 118°]", "Ge": "3 Ge at 2.46 Å and 1 In at 2.62 Å", "Se": "3 In at 2.64 Å [SeIn₃ trigonal pyramid]"}, "lowest_mixture_of_other_formulas": [{"formula": "InSe", "space_group": "R3m", "share_of_atoms": 0.667, "formation_energy_eV_per_atom": -0.654, "structure_is_from": "the Materials Project"}, {"formula": "Ge", "share_of_atoms": 0.333}], "energy_above_that_mixture_meV_per_atom": 6}, "structure": {"cell": {"a": 4.016, "c": 35.146}, "sites": [["In", "6c", 0, 0, 0.2529], ["Ge", "6c", 0, 0, 0.1784], ["Se", "6c", 0, 0, 0.3779]], "relaxed_in": "r²SCAN+rVV10", "before_relaxation": {"source": "a calculated one from the Alexandria database", "space_group": "R-3m", "cell": {"a": 4.087, "c": 36.782}, "sites": [["In", "6c", 0, 0, 0.2503], ["Ge", "6c", 0, 0, 0.1779], ["Se", "6c", 0, 0, 0.382]]}}, "notes_on_the_results": {"notes": ["With a gap as narrow as this crystal's, r²SCAN+rVV10 can put the wrong valley lowest, as it does in Ge.", "Through its 3 Se, In shares corners with 6 In (In–Se–In 99°). That count leaves out Ge.", "The strongest bonds, judged by their lengths, form layers, and the shortest contact between those is Se–Se at 3.90 Å.", "No moments survive from a start with parallel spins.", "The band gap is direct, at the zone-boundary point k = (0, 0, 1.5). Here k is in the reciprocal axes of the conventional cell.", "In r²SCAN+rVV10, a gap as narrow as this crystal's is often half the real one, or less."]}, "run_times": {"relaxation_and_ground_state": ["The learned potential PET-MAD, first guess at the structure, which DFT may not use (6 atoms): 13 s on 4 vCPUs (AMD EPYC).", "r²SCAN+rVV10 single point (6 atoms, 64 k-points, spin-polarised): 5 s on 4 vCPUs (AMD EPYC 9R45).", "r²SCAN+rVV10 relaxation, 2 runs (6 atoms): 22 s (338 k-points, 5 steps) and 24 s (64 k-points, 8 steps) on 4 vCPUs (Intel Xeon Platinum 8488C).", "r²SCAN+rVV10 single point with band energies, 2 runs (6 atoms, 169 k-points): 4 s (bands at 3 k-points) and 11 s (bands at 88 k-points) on 4 vCPUs.", "Together these used 5.3 vCPU-minutes."]}}